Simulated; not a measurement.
{"formula": "Fe3Co4Pt", "space_group": "P4/mmm", "property": "magnetic ground state among collinear orders", "method": {"name": "r²SCAN", "program": "dft", "known_error": "On metals of V to Ni other than oxides and halides in our tests, it told rightly whether a magnet has a net moment or is an antiferromagnet in 82 of 96, made strong magnets' net moments 14% too large on average, and gave moments to 13 of 22 that have no magnetic order. Its competing phases and elements may have used any of our builds. Put on one zero, their energies agreed within 0.13 meV per atom in nine of ten, but about one magnetic run in fifty ended in another state."}, "notes": ["The moments are spins alone, and a site's is that within a sphere whose radius is about 0.4 of its atom's shortest bond.", "A label such as Fe1 counts that element's sites, in the structure's order.", "The values with spin–orbit coupling rest on a further run, with no atom moved and the spins started along c. All the others leave it out.", "Moments that are too large can reverse the polarisation's sign, as they do in iron.", "r²SCAN puts the magnetic metals Cr, Fe and Co too low in energy beside many of their compounds, so one that has been made can seem unstable, most of all where that element is among its competing phases.", "In our tests r²SCAN made most magnetic metals' net moments too large, a few by over half. A weak moment can be several times too large, and even a large one may not be real."], "caution": "Some of these results are doubtful; see the notes after them.", "values": {"magnetic_order": "ferromagnetic", "kind_of_order_is_decided_in_this_method": true, "net_moment_μB_per_formula_unit": 16.42, "magnetisation_T": 2.01, "site_moments_μB": {"Fe1": 3.02, "Fe2": 3.16, "Fe3": 2.95, "Co": 1.95, "Pt": 0.39}, "spin_polarisation_at_fermi_level_percent": -53, "with_spin_orbit": {"sizes_of_spin_moments_μB": {"Fe": {"from": 2.97, "to": 3.17}, "Co": 1.96, "Pt": 0.41}, "net_spin_moment_μB_per_formula_unit": 16.52}, "without_it_on_the_same_k_points": {"sizes_of_spin_moments_μB": {"Fe": {"from": 2.97, "to": 3.17}, "Co": 1.96, "Pt": 0.41}, "net_spin_moment_μB_per_formula_unit": 16.53}, "list_of_orders": [{"order": "parallel spins", "energy_meV_per_magnetic_atom": 0}, {"order": "spins opposed in none of the Co–Fe1 pairs at 2.43 Å, none of the Co–Fe3 pairs at 2.43 Å and half of the Co–Fe2 pairs at 2.56 Å", "energy_meV_per_magnetic_atom": 122}, {"order": "spins opposed in none of the Co–Fe1 pairs at 2.43 Å, none of the Co–Fe3 pairs at 2.43 Å and all of the Co–Fe2 pairs at 2.56 Å", "energy_meV_per_magnetic_atom": 217}, {"order": "spins opposed in all of the Co–Fe1 pairs at 2.43 Å, none of the Co–Fe3 pairs at 2.43 Å and none of the Co–Fe2 pairs at 2.56 Å", "energy_meV_per_magnetic_atom": 315}]}, "structure": {"cell": {"a": 3.983, "c": 5.992}, "sites": [["Fe", "1a", 0, 0, 0], ["Fe", "1b", 0, 0, 0.5], ["Fe", "1c", 0.5, 0.5, 0], ["Co", "4i", 0, 0.5, 0.2328], ["Pt", "1d", 0.5, 0.5, 0.5]], "relaxed_in": "r²SCAN", "starting_structure": "a calculated one from the Alexandria database"}, "ground_state": {"method": "r²SCAN", "program": "dft", "energy_above_hull_meV_per_atom": 50}, "notes_on_the_results": {"notes": ["By their coarse meshes of k-points, the list's energies can be several meV off.", "The polarisation is averaged over about 0.1 eV, and is negative since it favours the minority spin.", "This is the lowest state found from 19 collinear starts. The list's distances and energies, per Fe or Co atom, are from rougher runs with fewer k-points, on the structure relaxed from parallel spins. With the two compared states relaxed and with the full k-points, the best other state lies 106 meV per Fe or Co atom higher. The list leaves out further states, from +232 up."]}}